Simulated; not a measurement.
{"film": "amorphous In–Ga–Zn oxide (In:Ga:Zn = 4:2:3)", "defect": "one added H", "method": "Plane-wave PAW DFT in VASP 6.6.1, with the potentials In_d, Ga_d_GW, Zn, O and H, at 450 eV, in a periodic amorphous cell of about 72 metal atoms, made self-consistent at the one k-point (¼, ¼, ¼). Each run begins with a rough one in PBEsol, which in a charged cell gives a BRMIX warning, as it starts from neutral atoms. Every run is a single point at a structure that r²SCAN relaxed in our DFT code, in a cell that a learned potential had quenched. A defect's structure is a minimum from a search about one site. It needn't be the lowest there, nor its charge the stable one. The cell has one defect for about 100 O, and a uniform background cancels any charge. Its O are matched to the perfect film's by the least movement, which also names any vacant site, and a distance from the defect is from the nearest of that site and its H. r²SCAN and LAK are meta-GGAs, and HSE06 is a screened hybrid. A quadrupole coupling, as NMR sees it, is C_Q = eQV_zz/h, where V_zz is the largest principal value in size of the electric field gradient at the nucleus, with the atoms at rest and no spin. η is that tensor's asymmetry, from 0 to 1, and near 1 the sign of C_Q means little. Q is 2.85783 for ²H, −25.58 for ¹⁷O, 772 for ¹¹⁵In, 107 for ⁷¹Ga and 122 for ⁶⁷Zn, in mb (Pyykkö, Mol. Phys. 116, 1328, 2018), the last good to 8%. The cores are frozen, so their polarisation is left out. The atoms described are any H, any hydroxyl's O, the nearest metal to any H on metal and, where electrons are trapped, the nearby metal or pair of metals whose spheres gain most s electrons in r²SCAN. Beside an H, those must also match the metals that hold the electrons in our DFT code. If that leaves no O or no metal, the most changed one is added, which is that within 4 Å whose 1s level the defect moves most, up or down. In, Ga and Zn count as bonded to O within 2.65, 2.35 and 2.5 Å, and to H within 2.45, 2.2 and 2.25, and H to O within 1.3.", "film's_making": "The film is modelled by 6 cubic, periodic and stoichiometric cells of 168 atoms, with no surface and no hydrogen of their own. A learned potential cooled each from a melt, at 10 K/ps from 1,900 to 700 K, at no pressure. 2 more of this film's cells were dropped for beginning to crystallise. r²SCAN relaxed the cells to zero pressure, though a cube keeps a shear stress of about 1 GPa, and aged them: it put a vacancy (neutral, and +2) or a proton at each O, or a hydride beside each metal atom, relaxed, undid that and relaxed again, and kept any form that was over 0.04 eV lower with no O–O or metal–metal bond. A wider search can still find lower ones. A sputtered or ALD film isn't made so, and its structure may differ.", "known_errors": "Against PySCF's r²SCAN with all electrons in 11 small molecules, the gradients at In, Ga and Zn were on average 10 to 12% too small with the usual potentials, and 2 to 4% with semicore ones, which free the next s and p shells. With either they were about 4% too small at O, and 3% too large at H. In four cells of amorphous InGaZnO₄, semicore potentials raised In's by 10%, Ga's by 9% and Zn's by 4%. No value here is corrected for that. In five defects' cells with the usual potentials, a cutoff of 600 eV or four k-points moved an element's in r²SCAN by under 1% on average. No larger cell was tried, and no second code has repeated a film.", "lab_check": "Against seven measured couplings of Zn, Ga and O in crystalline oxides and hydroxides, r²SCAN's median miss was 20%, which misses our bar of 15%, LAK's 20% and HSE06's 18%. r²SCAN's were 20 to 26% too small at three Ga, 43% at the one Zn, and up to 17% too large at three O. With semicore potentials, which we tried afterwards, its median miss was 18%. We found none at In or H, or in a film.", "series": "Quadrupole couplings: added H atoms in amorphous In–Ga–Zn oxide (In:Ga:Zn = 4:2:3)", "cell": {"name": "cell 6, site 97", "atoms_with_no_defect": "In32 Ga16 Zn24 O96", "side_Å": 13.03, "film's_density_g/cm³": 6.04}, "charge": "+1", "hydrogen_is": "a hydroxyl", "atoms_within_4_Å_of_the_defect_or_described_below,_by_their_numbers_in_this_cell,_xyz_in_Å": "H 168: 0.00 0.00 0.00; O 97: -0.18 0.92 -0.24; O 156: 1.68 -1.22 1.00; Zn 50: 1.04 2.10 0.75; O 108: -0.34 -2.18 -1.18; In 20: 0.22 1.26 -2.28; Ga 33: 0.57 -2.53 0.39; O 78: -1.87 -0.06 2.24; O 149: 2.34 0.50 -1.75; In 21: 3.32 -0.43 0.01; O 150: -3.26 -0.62 -0.54; Ga 35: -3.21 0.29 0.99; O 166: -0.37 -2.71 2.01; O 120: -0.44 3.15 1.44; Zn 52: -1.76 3.07 -0.14; O 94: 2.82 1.72 1.28; In 6: -2.43 -2.56 -0.82; O 124: -0.43 -0.22 -3.61; O 118: -0.55 3.26 -1.77; In 29: -1.52 1.99 2.83; Ga 41: -1.56 -1.72 2.98; O 155: -2.48 1.46 -2.51; O 133: -2.96 2.14 1.17; O 89: 1.90 3.43 -0.73", "about_this_form": ["A wider search in r²SCAN has since found a lower form at this site and charge.", "The film doesn't go back once this defect is undone, so its changes include a lasting rearrangement."], "nuclei": [{"nucleus": "²H of atom 168", "is": "a hydroxyl's H", "neighbours_(and_how_many_O_each_metal_has)": "nearest O at 0.967 and 2.31 Å; its O has Zn at 1.97 Å (4 O), In at 2.11 Å (5 O)", "C_Q_MHz": {"r²SCAN": 0.3, "LAK": 0.301, "HSE06": 0.301}, "η": {"r²SCAN": 0.03, "LAK": 0.03, "HSE06": 0.03}}, {"nucleus": "¹⁷O of atom 97", "is": "a hydroxyl's O", "neighbours_(and_how_many_O_each_metal_has)": "Zn at 1.97 Å (4 O), In at 2.11 Å (5 O); H at 0.967 Å", "from_the_defect_Å": 0.97, "in_the_perfect_film": "Ga at 1.83 Å (4 O), Zn at 1.96 Å (4 O), In at 2.10 Å (5 O)", "moved_from_there_Å": 0.2, "in_the_perfect_film_in_r²SCAN": {"C_Q_MHz": 5.25, "η": 0.73}, "C_Q_MHz": {"r²SCAN": -6.16, "LAK": -6.36, "HSE06": -6.22}, "η": {"r²SCAN": 0.64, "LAK": 0.58, "HSE06": 0.65}}, {"nucleus": "⁶⁷Zn of atom 52", "is": "the most changed metal within 4 Å", "neighbours": "O at 1.99, 2.00, 2.04 and 2.06 Å; nearest metal Zn at 3.05 Å", "from_the_defect_Å": 3.54, "in_the_perfect_film": "O at 1.97, 2.04, 2.05, 2.06 and 2.50 Å; nearest metal Ga at 2.97 Å", "moved_from_there_Å": 0.22, "in_the_perfect_film_in_r²SCAN": {"C_Q_MHz": 31.2, "η": 0.44}, "C_Q_MHz": {"r²SCAN": 35.7, "LAK": 36.6, "HSE06": 35.8}, "η": {"r²SCAN": 0.22, "LAK": 0.22, "HSE06": 0.23}}], "other_atoms_within_4_Å": {"columns": "the atom (and its neighbours), its distance from the defect in Å, C_Q in MHz in the perfect film in r²SCAN, the same here in r²SCAN, LAK and HSE06, and η here in r²SCAN", "rows": ["O 156 (InGaZn) 2.30 4.95 4.01 3.69 4.18 0.73", "Zn 50 (4 O) 2.46 30.4 -27.4 -27.7 -28.7 0.94", "O 108 (In2Ga) 2.50 4.74 4.87 4.59 5.06 0.88", "In 20 (5 O) 2.62 217 213 211 223 0.60", "Ga 33 (4 O) 2.62 -19.1 18.9 19.0 19.7 0.34", "O 78 (InGa2) 2.92 4.84 4.96 4.54 5.23 0.22", "O 149 (In4) 2.97 2.34 2.48 2.33 2.62 0.13", "In 21 (6 O) 3.34 -259 -207 -206 -217 0.77", "O 150 (In2Ga, was InGaZn) 3.36 3.84 5.60 5.28 5.81 0.47", "Ga 35 (4 O) 3.37 -17.9 -21.5 -21.6 -22.4 0.74", "O 166 (InGa2) 3.40 5.88 6.06 5.74 6.27 0.15", "O 120 (In2Zn2) 3.49 1.70 1.32 1.19 1.45 0.57", "O 94 (In2Zn2) 3.54 2.27 2.28 2.10 2.41 0.09", "In 6 (5 O) 3.62 -115 179 177 192 0.40", "O 124 (In2Zn2) 3.64 -2.49 -2.60 -2.43 -2.84 0.08", "O 118 (In2GaZn) 3.75 -2.33 -2.09 -2.01 -2.17 0.22", "In 29 (5 O) 3.78 -218 211 208 222 0.76", "Ga 41 (4 O) 3.78 -12.5 13.5 13.4 14.0 0.85", "O 155 (In2Zn) 3.82 -3.55 -3.48 -3.24 -3.72 0.70", "O 133 (InGaZn2) 3.84 -2.63 1.25 1.27 1.21 0.65", "O 89 (In2GaZn) 3.99 2.55 2.79 2.66 2.90 0.72"]}, "run_times": ["r²SCAN ground state, with core levels and field gradients, in VASP, 2 runs (168 to 169 atoms): 496 to 841 s each on 16 vCPUs (AMD EPYC).", "LAK ground state, with core levels and field gradients, in VASP (169 atoms): 804 s on 16 vCPUs (AMD EPYC).", "HSE06 ground state, with core levels and field gradients, in VASP (169 atoms): 3,210 s on 16 vCPUs (AMD EPYC)."]}